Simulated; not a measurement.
{"material": "amorphous Zn₀.₆Ti₀.₄O₁.₄ on 4H-SiC", "family": "amorphous insulators on GaN and silicon carbide", "design": {"channel": "4H-SiC", "host": "Zn", "guest": "Ti", "share": 0.4, "nitrogen": 0}, "what": "one cell of amorphous Zn₀.₆Ti₀.₄O₁.₄", "formula": "Ti20Zn30O70", "method": "Quenched from the melt with the learned potential PET-MAD, which also gave the vibrations, and relaxed with its cell in r²SCAN (our DFT code). The gap with vibrations is from one snapshot, so its difference from the gap at rest is noisy. A gap is at Γ. It passes over one filled level for every 20 anions, and up to as many empty ones that are spread over fewer than ten atoms. The optical permittivity is from r²SCAN in VASP.", "check_against_measurements": {"summary": "Barriers for holes were compared with 18 photoemission values from three groups, mostly of simple oxides on GaN. A change of insulator within one group's values was 0.63 eV off, against 1.03 eV for predicting no change, but among the metal oxides alone it was hardly better than predicting no change. Barriers for electrons failed the same check (1.6 eV off, no better than no change), and oxynitrides, the interface's own dipole and the other properties are unchecked.", "properties": {"barrier for holes": {"bar": "missed, with an error in a change of 0.63 eV, where 0.5 was allowed and predicting no change gives 1.03", "least_change_taken_as_resolved": "0.65 eV"}}, "failed": {"barrier for electrons": "an error in a change of 1.63 eV, against a bar of 0.50 and 1.60 for predicting no change"}}, "known_limit": "Against 12 measured cases on GaN and SiC, ten of this method's conduction edges were within about 0.8 eV, as often high as low. MgO's was about 3 eV too low, and that of an oxide of Al and Ti 1.5 eV too high. So a change in the barrier for electrons between insulators was no better than predicting none.", "caveats": ["By our own rule, a cell is partly crystallised if its cations' strongest Bragg peak is over half a perfect crystal's. Glassy ones have 0.15 to 0.4 of it, and some lie between.", "The hybrid's gaps of these glasses can miss those of real films by about 2 eV either way. Silica's is 9.9 eV against a measured 8.9 (Afanas'ev and Stesmans, 2000), and MgO's barriers on GaN are 2.3 eV for holes and 0.1 for electrons, against a measured 1.2 and 2.8 (Supardan and colleagues, 2019)."], "quench_ps": 15.3, "partly_crystallised": false, "density_g_cm3": 4.377, "optical_permittivity_zz": 4.253, "gap_ev": {"r2scan": 3.076, "hse06": 4.329, "dielectric_dependent_pbe0": 4.929, "dielectric_dependent_pbe0_with_vibrations": 4.736}, "cations": {"Ti": {"anions_around": 5.15, "median_bond_angstrom": 1.9}, "Zn": {"anions_around": 4.067, "median_bond_angstrom": 1.986}}, "largest_force_left_ev_angstrom": 0.051, "structure_from_learned_potential": {"lattice_angstrom": [[11.553, 0.0, 0.0], [0.0, 11.553, 0.0], [0.0, 0.0, 11.553]], "sites_fractional": [["O", 0.6633, 0.6845, 0.0064], ["O", 0.7285, 0.5101, 0.6923], ["O", 0.327, 0.3486, 0.1699], ["O", 0.102, 0.3734, 0.617], ["Ti", 0.6789, 0.5233, 0.0345], ["O", 0.4817, 0.0968, 0.5669], ["Ti", 0.5197, 0.2293, 0.6524], ["O", 0.1468, 0.0075, 0.6873], ["Ti", 0.349, 0.1751, 0.4919], ["O", 0.6208, 0.2867, 0.7572], ["O", 0.2435, 0.5138, 0.745], ["O", 0.1343, 0.8846, 0.4876], ["Zn", 0.5509, 0.9885, 0.8199], ["O", 0.0242, 0.8076, 0.6729], ["Ti", 0.5918, 0.5463, 0.7499], ["O", 0.4526, 0.1219, 0.7931], ["Ti", 0.7923, 0.0473, 0.928], ["Ti", 0.4499, 0.9272, 0.5562], ["Ti", 0.1927, 0.8121, 0.6409], ["Ti", 0.4957, 0.8072, 0.3336], ["Zn", 0.5671, 0.4631, 0.4943], ["Zn", 0.0688, 0.7939, 0.072], ["Zn", 0.266, 0.9283, 0.3259], ["Zn", 0.2693, 0.6691, 0.4047], ["O", 0.6108, 0.7039, 0.7746], ["Ti", 0.2494, 0.6111, 0.8852], ["Zn", 0.3475, 0.4125, 0.3208], ["O", 0.1062, 0.2053, 0.0908], ["Ti", 0.0155, 0.7621, 0.824], ["O", 0.0011, 0.8956, 0.1876], ["O", 0.5718, 0.1198, 0.196], ["Zn", 0.9198, 0.3605, 0.2566], ["O", 0.9365, 0.6866, 0.0762], ["O", 0.4709, 0.8994, 0.9457], ["Zn", 0.5283, 0.7401, 0.9314], ["O", 0.2098, 0.0594, 0.2484], ["Zn", 0.2076, 0.064, 0.0855], ["Ti", 0.7032, 0.8188, 0.7131], ["O", 0.0506, 0.3131, 0.3539], ["O", 0.2278, 0.7537, 0.0261], ["O", 0.5677, 0.902, 0.6633], ["O", 0.3094, 0.0167, 0.4728], ["Zn", 0.4165, 0.2083, 0.1968], ["Zn", 0.966, 0.2215, 0.9963], ["O", 0.2309, 0.0254, 0.9211], ["O", 0.204, 0.6703, 0.5744], ["O", 0.8264, 0.5211, 0.9417], ["O", 0.4183, 0.8923, 0.2171], ["O", 0.7404, 0.1251, 0.4515], ["O", 0.2373, 0.2601, 0.8667], ["O", 0.3735, 0.2877, 0.625], ["Ti", 0.9707, 0.5195, 0.0041], ["Zn", 0.3993, 0.4357, 0.0457], ["O", 0.4923, 0.5216, 0.6287], ["O", 0.8461, 0.7486, 0.8172], ["O", 0.376, 0.1126, 0.0614], ["O", 0.2935, 0.5098, 0.4381], ["O", 0.844, 0.1331, 0.0843], ["O", 0.9034, 0.9006, 0.4588], ["Zn", 0.8375, 0.4919, 0.5583], ["Zn", 0.0367, 0.8168, 0.3405], ["Zn", 0.1782, 0.3422, 0.0216], ["Zn", 0.1023, 0.5416, 0.647], ["O", 0.7269, 0.55, 0.1871], ["Zn", 0.4885, 0.9906, 0.0968], ["O", 0.0279, 0.8794, 0.9212], ["Ti", 0.3511, 0.161, 0.9063], ["O", 0.5911, 0.4721, 0.8889], ["O", 0.5185, 0.4622, 0.3363], ["O", 0.7571, 0.7723, 0.578], ["O", 0.8813, 0.3178, 0.525], ["O", 0.6321, 0.718, 0.328], ["O", 0.431, 0.6674, 0.252], ["O", 0.3959, 0.6505, 0.8852], ["Zn", 0.705, 0.218, 0.1469], ["O", 0.2478, 0.4938, 0.9918], ["Ti", 0.876, 0.9913, 0.1733], ["Zn", 0.8815, 0.6185, 0.2277], ["Zn", 0.2345, 0.3403, 0.7223], ["Zn", 0.9253, 0.743, 0.5514], ["O", 0.0534, 0.6123, 0.8861], ["O", 0.3936, 0.2386, 0.3637], ["O", 0.9321, 0.1054, 0.8731], ["Ti", 0.6043, 0.2938, 0.9156], ["Zn", 0.7676, 0.7985, 0.3905], ["O", 0.9928, 0.1129, 0.5214], ["Ti", 0.0404, 0.278, 0.5076], ["O", 0.4529, 0.2946, 0.9546], ["Ti", 0.8769, 0.0473, 0.4227], ["O", 0.9473, 0.0946, 0.289], ["O", 0.7755, 0.2903, 0.287], ["O", 0.3386, 0.8765, 0.6569], ["Ti", 0.743, 0.2993, 0.4429], ["Zn", 0.8489, 0.5809, 0.7842], ["O", 0.6916, 0.3481, 0.0403], ["Ti", 0.1402, 0.0341, 0.54], ["O", 0.6598, 0.138, 0.9393], ["O", 0.0156, 0.3767, 0.9576], ["Zn", 0.8092, 0.7625, 0.9916], ["O", 0.8036, 0.9253, 0.0349], ["O", 0.9134, 0.6988, 0.3696], ["Zn", 0.3313, 0.5376, 0.597], ["O", 0.7294, 0.4638, 0.4421], ["Zn", 0.6299, 0.056, 0.3389], ["O", 0.5981, 0.2933, 0.5253], ["O", 0.5275, 0.523, 0.1019], ["O", 0.4005, 0.7885, 0.4573], ["Zn", 0.3142, 0.7423, 0.1622], ["O", 0.7709, 0.9543, 0.2841], ["Zn", 0.0971, 0.1784, 0.2604], ["Ti", 0.5702, 0.5765, 0.2492], ["O", 0.1965, 0.7643, 0.8003], ["O", 0.9453, 0.5868, 0.6354], ["O", 0.1895, 0.194, 0.5104], ["Zn", 0.2966, 0.8671, 0.9107], ["O", 0.1999, 0.7714, 0.2927], ["O", 0.7253, 0.9541, 0.8109], ["O", 0.5563, 0.9317, 0.4175], ["O", 0.9666, 0.4813, 0.1633], ["Zn", 0.0784, 0.026, 0.8414]]}, "structure_after_r2scan": {"lattice_angstrom": [[11.459, -0.001, -0.059], [-0.001, 11.602, -0.097], [-0.059, -0.097, 11.526]], "sites_fractional": [["O", 0.6654, 0.6811, 0.009], ["O", 0.7329, 0.5062, 0.6957], ["O", 0.3196, 0.3487, 0.1644], ["O", 0.1039, 0.3744, 0.6166], ["Ti", 0.6829, 0.5208, 0.0327], ["O", 0.4839, 0.0964, 0.562], ["Ti", 0.5225, 0.2296, 0.6476], ["O", 0.1459, 0.0041, 0.6864], ["Ti", 0.3464, 0.1723, 0.4901], ["O", 0.6258, 0.282, 0.7558], ["O", 0.2452, 0.5159, 0.7444], ["O", 0.1236, 0.8851, 0.4845], ["Zn", 0.5525, 0.9891, 0.8203], ["O", 0.0212, 0.8102, 0.6747], ["Ti", 0.5951, 0.5441, 0.7503], ["O", 0.4532, 0.1212, 0.7907], ["Ti", 0.7932, 0.0441, 0.9303], ["Ti", 0.4509, 0.9255, 0.554], ["Ti", 0.1906, 0.8142, 0.6425], ["Ti", 0.499, 0.8046, 0.3306], ["Zn", 0.5587, 0.4644, 0.4902], ["Zn", 0.0693, 0.7979, 0.0735], ["Zn", 0.2707, 0.9295, 0.3195], ["Zn", 0.2723, 0.67, 0.4054], ["O", 0.6081, 0.7019, 0.7775], ["Ti", 0.2486, 0.6118, 0.8867], ["Zn", 0.3431, 0.4109, 0.3188], ["O", 0.1044, 0.2032, 0.0926], ["Ti", 0.0147, 0.7628, 0.8244], ["O", 0.0003, 0.8946, 0.1923], ["O", 0.5701, 0.1226, 0.1967], ["Zn", 0.9237, 0.3651, 0.2554], ["O", 0.9397, 0.6868, 0.0769], ["O", 0.4732, 0.9001, 0.9457], ["Zn", 0.5308, 0.7409, 0.9342], ["O", 0.2124, 0.0589, 0.2439], ["Zn", 0.2074, 0.0647, 0.0811], ["Ti", 0.7019, 0.8128, 0.7139], ["O", 0.0517, 0.3112, 0.3544], ["O", 0.227, 0.7554, 0.0247], ["O", 0.5682, 0.9003, 0.663], ["O", 0.3074, 0.0134, 0.4708], ["Zn", 0.4127, 0.2088, 0.1964], ["Zn", 0.9651, 0.2223, 0.9964], ["O", 0.2318, 0.0243, 0.9177], ["O", 0.2022, 0.6731, 0.5717], ["O", 0.8309, 0.5192, 0.9443], ["O", 0.4208, 0.89, 0.2143], ["O", 0.7347, 0.1342, 0.4496], ["O", 0.2365, 0.2602, 0.8665], ["O", 0.3726, 0.285, 0.6238], ["Ti", 0.9774, 0.5203, 0.0065], ["Zn", 0.399, 0.4369, 0.0433], ["O", 0.4923, 0.5207, 0.6296], ["O", 0.8458, 0.7448, 0.8188], ["O", 0.3763, 0.1144, 0.0588], ["O", 0.2961, 0.5117, 0.4373], ["O", 0.8456, 0.1319, 0.0875], ["O", 0.881, 0.9076, 0.4769], ["Zn", 0.8336, 0.4984, 0.5554], ["Zn", 0.0439, 0.8154, 0.3392], ["Zn", 0.1817, 0.3417, 0.0331], ["Zn", 0.1037, 0.5425, 0.6433], ["O", 0.7316, 0.547, 0.1874], ["Zn", 0.4881, 0.9924, 0.0968], ["O", 0.0269, 0.8807, 0.9227], ["Ti", 0.3512, 0.161, 0.9033], ["O", 0.5922, 0.4699, 0.8881], ["O", 0.5153, 0.4573, 0.3302], ["O", 0.7527, 0.7569, 0.5813], ["O", 0.8794, 0.3247, 0.5208], ["O", 0.636, 0.7171, 0.3259], ["O", 0.4343, 0.6645, 0.2489], ["O", 0.3954, 0.6529, 0.891], ["Zn", 0.7047, 0.2175, 0.146], ["O", 0.2459, 0.4968, 0.9929], ["Ti", 0.8754, 0.9921, 0.1782], ["Zn", 0.8848, 0.6228, 0.2283], ["Zn", 0.236, 0.3423, 0.7245], ["Zn", 0.9238, 0.7452, 0.5511], ["O", 0.0528, 0.6121, 0.8833], ["O", 0.3857, 0.2395, 0.3623], ["O", 0.9312, 0.1043, 0.8739], ["Ti", 0.6054, 0.2898, 0.9138], ["Zn", 0.7653, 0.8035, 0.3937], ["O", 0.9881, 0.1166, 0.5285], ["Ti", 0.0386, 0.2788, 0.5082], ["O", 0.453, 0.2951, 0.9536], ["Ti", 0.8699, 0.0507, 0.4298], ["O", 0.9481, 0.0915, 0.2972], ["O", 0.7785, 0.2945, 0.2846], ["O", 0.3373, 0.8783, 0.6538], ["Ti", 0.7404, 0.3061, 0.4385], ["Zn", 0.8573, 0.5765, 0.7861], ["O", 0.6954, 0.3456, 0.0376], ["Ti", 0.1349, 0.0334, 0.5397], ["O", 0.6588, 0.1345, 0.9404], ["O", 0.0191, 0.3763, 0.9623], ["Zn", 0.8104, 0.7622, 0.9931], ["O", 0.803, 0.9244, 0.0376], ["O", 0.9166, 0.7067, 0.3712], ["Zn", 0.3308, 0.5417, 0.5979], ["O", 0.7226, 0.4701, 0.4394], ["Zn", 0.6258, 0.058, 0.3389], ["O", 0.5945, 0.2983, 0.5221], ["O", 0.5308, 0.5183, 0.1014], ["O", 0.4063, 0.7852, 0.457], ["Zn", 0.3163, 0.738, 0.1592], ["O", 0.7675, 0.9567, 0.2855], ["Zn", 0.0956, 0.1744, 0.2615], ["Ti", 0.5744, 0.5719, 0.2491], ["O", 0.1969, 0.7649, 0.7991], ["O", 0.9466, 0.5885, 0.6335], ["O", 0.1864, 0.1907, 0.5101], ["Zn", 0.2988, 0.867, 0.911], ["O", 0.206, 0.7713, 0.2917], ["O", 0.7272, 0.9492, 0.8136], ["O", 0.5576, 0.931, 0.4159], ["O", 0.9743, 0.4865, 0.167], ["Zn", 0.0769, 0.0255, 0.8408]]}, "run_times": ["r²SCAN and HSE06 on the channel's crystal in our DFT code (8 atoms): 8 s on 16 vCPUs (Intel Xeon).", "melt, quench and vibrations of the glass with PET-MAD, 6 runs (120 atoms): 2,623 to 2,769 s each on 4 vCPUs (AMD EPYC).", "r²SCAN relaxation of the glass in our DFT code, 6 runs (120 atoms): 228 to 1,535 s each on 16 vCPUs (AMD EPYC, Intel Xeon).", "levels of the glass in our DFT code, once with HSE06 and twice with dielectric-dependent PBE0, 6 runs (120 atoms): 412 to 1,030 s each on 16 vCPUs (AMD EPYC, Intel Xeon).", "melt and quench of the insulator on the channel with PET-MAD, 10 runs (288 atoms): 1,038 to 1,662 s each on 16 vCPUs (AMD EPYC).", "r²SCAN relaxation of the stack in our DFT code, 10 runs (384 atoms): 211 to 889 s each on 16 vCPUs (AMD EPYC, Intel Xeon)."]}